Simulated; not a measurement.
{"formula": "Cr2N", "space_group": "P-31m", "property": "relaxed structure and ground state", "method": {"name": "BEEF-vdW", "program": "VASP 6.6.1", "in_general": "The crystal is relaxed with density functional theory in VASP, a plane-wave PAW code, using BEEF-vdW, a nonlocal van der Waals functional that was trained on molecules, solids and surfaces, with spin. DFT starts from a learned potential's guess (PET-MAD or PET-OMat) where that lies near the starting structure, and from the starting structure too where the guess goes far. A few collinear magnetic orders are tried wherever a moment survives, and the relaxation keeps the starting symmetry unless such an order lowers it. All this is at 0 K, for perfectly ordered crystals, without zero-point energy, spin–orbit coupling or a Hubbard U. VASP gives the energies, forces and stresses, and our own optimiser moves the atoms and the cell, with the stress corrected for the finite cutoff."}, "values": {"volume_Å3_per_atom": 10.03, "density_g_per_cm3": 6.51, "formation_energy_eV_per_atom": -0.313, "band_gap_eV": 0.0, "magnetic_order": "antiferromagnetic", "net_spin_moment_μB_per_formula_unit": 0.0, "largest_atomic_spin_moment_μB": 1.35}, "structure": {"cell": {"a": 4.804, "c": 4.515}, "sites": [["Cr", "6k", 0.3349, 0, 0.2448], ["N", "1a", 0, 0, 0], ["N", "2d", "1/3", "2/3", 0.5]], "relaxed_in": "BEEF-vdW", "starting_structure": "a measured one from the Crystallography Open Database", "before_relaxation": {"space_group": "P-31m", "cell": {"a": 4.811, "c": 4.477}, "sites": [["Cr", "6k", 0.333, 0, 0.2491], ["N", "1a", 0, 0, 0], ["N", "2d", "1/3", "2/3", 0.5]]}}, "measured": ["Measured at an unlisted temperature: a = 4.811 Å and c = 4.477 Å (Cabana et al., Inorganic Chemistry, 2004; COD 4311894). The relaxed volume is 0.6% larger. In the measured cell, the relaxed fractional coordinates put every atom within 0.03 Å of its measured place."], "notes_on_the_results": {"notes": ["Relaxed Cr₂N: space group P-31m, 9 atoms in the primitive cell, 10.03 Å³ per atom, 6.51 g/cm³", "Neighbours: Cr has 3 N (1 at 1.95 and 2 at 1.97 Å) and 12 Cr at 2.72 to 2.81 Å. N1 has 6 Cr at 1.95 Å [NCr₆ octahedron]. N2 has 6 Cr at 1.97 Å [NCr₆ octahedron].", "Formation energy: −0.313 eV per atom, from antiferromagnetic bcc Cr (space group Im-3m) and N₂ molecules.", "Magnetism: antiferromagnetic, with no net moment. Spins are opposed in 2/3 of the Cr–Cr pairs at 2.73 Å and in 2/3 at 2.77 Å. The spins form alternating (100) layers, 1.4 Å apart. The pairs that N bridges at over 140° are Cr–N–Cr at 3.90 Å (180°) and 3.94 Å (180°), all parallel. The moments within atomic spheres, whose radii are about 0.4 of each atom's shortest bond and so grow with it, are Cr ±1.35 and ±1.19; N1 ±0.07; N2 ±0.06 μB.", "This is the lowest state found from 27 collinear starts. On one structure close to the final one, rougher runs with fewer k-points give the states these energies in meV per Cr, by the share of pairs that are opposed: this order (2/3 of other Cr–Cr at 2.72 Å, 2/3 of bridged Cr–Cr at 2.73 Å, 2/3 of Cr–Cr at 2.80 Å, none at 3.90 Å and none at 3.94 Å), −58; none of other Cr–Cr at 2.72 Å, 2/3 of bridged Cr–Cr at 2.73 Å, 53% of Cr–Cr at 2.80 Å, none at 3.90 Å and 2/3 at 3.94 Å (0.8 to 1.1 μB on Cr), −24; all of other Cr–Cr at 2.72 Å, 1/3 of bridged Cr–Cr at 2.73 Å, 3/5 of Cr–Cr at 2.80 Å, all at 3.90 Å and 1/3 at 3.94 Å (0.9 μB on Cr), −5.1; parallel (0.5 μB on Cr), 0. With each relaxed and with the full k-points, this state lies 44 meV per Cr below the state without moments. The list leaves out further states, from −3.3 up.", "This order strains the crystal by up to 0.9% and shifts atoms by up to 0.06 Å, which is averaged out in the structure above.", "Band gap (BEEF-vdW): none, so it is a metal. The density of states at the Fermi level, averaged over about 0.1 eV, is 0.66 per eV per atom."]}, "run_times": {"this_calculation": ["VASP, BEEF-vdW single point, 24 runs (9 atoms): from 45 s (4×4×4 k-mesh, spin-polarised, light settings) to 6.3 min (7×7×7 k-mesh, spin-polarised, light settings) on 16 vCPUs, summing to 76 min.", "VASP, BEEF-vdW single point, 12 runs (18 atoms): from 3.0 min (162 k-points, light settings) to 12 min (196 k-points, spin-polarised, light settings) on 32 vCPUs, summing to 95 min.", "The learned potential PET-OMat, finite-difference Hessian to precondition DFT's relaxation, 13 runs: from 7 s to 10 s (both of those: 9 atoms) on 4 vCPUs, summing to 1.9 min.", "VASP, BEEF-vdW relaxation, 12 runs (9 atoms): from 4.2 min (9×9×9 k-mesh, 3 steps) to 51 min (252 k-points, spin-polarised, 10 steps) on 16 vCPUs, summing to 4.7 h.", "VASP, BEEF-vdW relaxation (18 atoms, 120 k-points, spin-polarised, 5 steps): 36 min on 32 vCPUs (AMD EPYC).", "VASP, BEEF-vdW single point with band energies (18 atoms, 240 k-points, bands at 186 k-points, spin-polarised): 41 min on 32 vCPUs (AMD EPYC).", "Together these used 187 vCPU-hours."]}}